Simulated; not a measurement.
{"formula": "LaMgON", "space_group": "Pca2_1", "property": "relaxed structure and formation energy", "method": {"name": "r²SCAN", "program": "dft", "known_error": "On compounds other than oxides and halides in our tests, it missed measured formation enthalpies by 0.06 eV per atom and volumes by 1.6% on average. Its competing phases and elements may have used any of our builds. Put on one zero, their energies agreed within 0.13 meV per atom in nine of ten, but about one magnetic run in fifty ended in another state."}, "notes": ["A learned potential took the relaxation's first steps, and DFT finished it. No distortion of lower symmetry was looked for, except any that an order of spins or orbitals brings, so the crystal may be unstable against one.", "The hull is built from a list of measured and predicted phases of these elements, in the same method. Most of those were relaxed by a learned potential and then loosely by DFT, which in a few left the potential's cell as it was.", "Our list of phases has no other structure of this formula, so none was compared.", "The gap in r²SCAN is typically 20 to 30% too narrow, by our tests."], "values": {"formation_energy_eV_per_atom": -2.165, "energy_above_hull_meV_per_atom": 87, "cohesive_energy_eV_per_atom": 5.48, "band_gap_eV": 1.83, "gap_is_direct": false, "least_direct_gap_eV": 1.86, "density_g_per_cm3": 5.1, "volume_Å3_per_atom": 15.71, "magnetic_order": "none", "dimensions_of_bonding": 3, "is_polar": true, "nearest_neighbours_Å": {"Mg–O": 1.96, "Mg–N": 2.13, "La–O": 2.42}, "neighbours": {"La": "1 O at 2.42 Å and 5 N (4 at 2.45 to 2.84 and 1 at 3.30 Å) [LaON₅ octahedron, uneven bonds, angles 70 to 110°]", "Mg": "3 O (1 at 1.96 and 2 at 1.98 Å) and 1 N at 2.13 Å [MgO₃N tetrahedron, angles 103 to 121°]", "O": "3 Mg (1 at 1.96 and 2 at 1.98 Å) and 1 La at 2.42 Å", "N": "1 Mg at 2.13 Å and 5 La (4 at 2.45 to 2.84 and 1 at 3.30 Å)"}, "shortest_distances_of_other_pairs_Å": {"Mg–Mg": 3.26, "La–Mg": 3.32, "La–La": 3.68}, "lowest_mixture_of_other_formulas": [{"formula": "LaN", "space_group": "I4mm", "share_of_atoms": 0.5, "formation_energy_eV_per_atom": -1.531, "structure_is_from": "our own calculations"}, {"formula": "MgO", "space_group": "Fm-3m", "share_of_atoms": 0.5, "formation_energy_eV_per_atom": -2.973, "structure_is_from": "the Materials Project"}], "energy_above_that_mixture_meV_per_atom": 87}, "structure": {"cell": {"a": 5.748, "b": 8.114, "c": 5.39}, "sites": [["La", "4a", 0.0286, 0.1527, 0], ["Mg", "4a", 0.0659, 0.6023, 0.0156], ["O", "4a", 0.1163, 0.5799, 0.3775], ["N", "4a", 0.0457, 0.1484, 0.473]], "relaxed_in": "r²SCAN", "before_relaxation": {"source": "a calculated one from the Open Quantum Materials Database", "space_group": "Pca2_1", "cell": {"a": 5.843, "b": 7.853, "c": 5.409}, "sites": [["La", "4a", 0.0345, 0.1543, 0], ["Mg", "4a", 0.0664, 0.6039, 0.0081], ["O", "4a", 0.1224, 0.5777, 0.3669], ["N", "4a", 0.0521, 0.1459, 0.4663]]}}, "notes_on_the_results": {"notes": ["Through its 1 O and 5 N, La shares edges with 8 La and 2 Mg, and corners with 4 La (La–N–La 174 to 176°) and 4 Mg. Through its 3 O and 1 N, Mg shares edges with 2 La, and corners with 4 La and 6 Mg (Mg–O–Mg 111 to 120°).", "The formation energy is relative to double hcp La, hcp Mg, O₂ molecules and N₂ molecules.", "The LaN in the mixture lies 12 meV per atom below a measured form, which is in space group Fm-3m (COD 1537959).", "No moments survive from a start with parallel spins.", "The band gap is indirect, from Γ to the zone-boundary point k = (0, 0.5, 0). The least direct gap lies at Γ. Here k is in the reciprocal axes of the conventional cell."]}, "run_times": {"relaxation_and_ground_state": ["The learned potential PET-MAD, first guess at the structure, which DFT may not use (16 atoms): 13 s on 4 vCPUs (AMD EPYC).", "r²SCAN single point, 2 runs (16 atoms): 27 s (36 k-points, spin-polarised) and 42 s (150 k-points) on 4 vCPUs (AMD EPYC).", "r²SCAN relaxation (16 atoms, 36 k-points, 6 steps): 27 s on 4 vCPUs (AMD EPYC).", "r²SCAN single point with band energies (16 atoms, 36 k-points, bands at 71 k-points): 17 s on 16 vCPUs (AMD EPYC).", "r²SCAN single point with band energies (16 atoms, 36 k-points, bands at 15 k-points): 21 s on 4 vCPUs (AMD EPYC).", "Together these used 13 vCPU-minutes."]}}